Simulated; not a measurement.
{"formula": "ZrSiO4", "space_group": "I4_1/amd", "property": "a dopant's or impurity's charge states, levels and formation energy", "of": {"defect": "Ca on Zr's site"}, "series": ["Guests on Zr's site in ZrSiO4 (I4_1/amd)", "Ca on Zr's site in different crystals"], "results": {"r²SCAN": {"method": {"name": "r²SCAN supercell at one k-point, searched from several starting structures in PBEsol, corrected for its size, and set against HSE06's band edges, with the energies of the states that are stable or nearly so from a larger supercell of 252 atoms", "program": "VASP 6.6.1 for the supercells and the alignment of the band edges, and our DFT code for the host's permittivities, gap in HSE06 and competing phases, with our own scripts for the search, the relaxations and the size correction", "known_error": "As it's run here, against 16 measured levels of s and p elements on a site (12 in Si or Ge), this method was 0.09 eV off on average, or 7% of the gap (34% at worst), where guessing mid-gap is 31% off. That passed our mark. It gave no value for 2 more. The tests of the method as it's run here weren't blind: the calculation, and our rules for which values count, were refined after results on those cases had been seen, though nothing was fitted to them. Localised holes have come out as much as 0.8 eV too deep, which for Zn in Ga₂O₃ was 108% of the measured depth. Formation energies were checked only for 8 interstitial 3d metals in Si, and were 0.43 eV (16%) from measured ones on average, and mostly too low.", "formation_energies": "They are VASP's, all lowered by 0.10 eV, which is our DFT code's difference from it on single points at a charge of −2, each with its own elements. That is because VASP's PAW files here are lighter."}, "values": {"host_band_gap_in_HSE06_eV": 6.45, "stable_charges": [0, -1, -2], "further_charges_may_be_stable": true, "transition_levels": [{"charges": "0/-1", "above_valence_band_eV": null, "below_conduction_band_eV": null}, {"charges": "-1/-2", "rests_on": "the carrier's orbital in the distorted cell without it, which avoids self-interaction", "above_valence_band_eV": 1.34, "below_conduction_band_eV": 5.1, "kind": "hole localised at the defect"}], "formation_energy_with_fermi_level_at_valence_band_top_eV": {"0": 5.24, "-1": 5.59, "-2": 6.94}, "formation_energy_with_fermi_level_in_mid_gap_eV": 0.49, "growth_for_these_energies": {"favours_the_defect": "most", "chemical_potentials_from_elements_at_0_K_eV": {"Ca": -5.95, "Zr": -9.04}, "in_equilibrium_with": ["O₂ gas at 1000 K and 1 bar", "solid CaSiO₃ from the Materials Project"]}, "unpaired_electrons": {"0": 0, "-1": 1, "-2": 0}, "capture_of_a_carrier": {"charge_before": -1, "captures": "electron", "zero_phonon_line_eV": 5.1, "relaxation_energy_eV": 1.12, "mean_phonon_energy_meV": 79, "huang_rhys_factor": 14.2, "classical_barrier_to_nonradiative_capture_eV": 3.52, "emission_peak_if_radiative_eV": 3.98, "emission_width_at_300_K_eV": 0.74}}, "bader_charges": {"method": "Bader's partition of r²SCAN's density in our DFT code, on VASP's structures and spins, in units of e. They are usually much smaller than formal charges.", "by_the_cell's_charge": {"0": {"guest": 1.61, "atom_that_it_replaces": 2.77, "nearest_neighbours": [{"element": "O", "count": 8, "mean_charge": -1.37, "in_the_perfect_crystal": -1.52}]}, "−2": {"guest": 1.61, "atom_that_it_replaces": 2.77, "nearest_neighbours": [{"element": "O", "count": 8, "mean_charge": -1.54, "in_the_perfect_crystal": -1.52}]}}}, "second_code": {"method": "Our DFT code repeated the stable states in r²SCAN as single points on VASP's structures and spins, with its own PAW files and its own energies of the elements. It then searched each for a lower electronic state, with the spin free and the atoms held. The structures, the band edges, any change in a larger supercell and any hydrogen-like estimate are taken from the first calculation, so those aren't checked. For a localised carrier only the closed shell at its structure was repeated, since its energy is taken from that.", "levels_above_valence_band": {"(−1/−2)": {"VASP_eV": 1.34, "dft_eV": 1.34, "difference_as_percent_of_the_gap": -0.1}}, "formation_energy_from_the_elements_in_mid_gap": {"VASP_eV": 3.68, "dft_eV": 3.58, "difference_as_percent": -2.6}, "search_by_charge": {"0": "It found no state more than 0.05 eV lower.", "−2": "It found no state more than 0.05 eV lower."}}}, "HSE06": {"method": {"name": "HSE06 supercell at one k-point, with the atoms relaxed from where r²SCAN left them after a search in PBEsol, and corrected for its size, with r²SCAN's changes of energy in a larger supercell of 252 atoms", "program": "Our DFT code, after the semilocal runs in VASP 6.6.1, with our own scripts for the search, the relaxations and the size correction", "known_error": "As it's run here, against 18 measured levels of s and p elements on a site (13 in Si or Ge), this method was 0.08 eV off on average, or 9% of the gap (36% at worst), and mostly too high, where guessing mid-gap is 32% off. That passed our mark. The tests of the method as it's run here weren't blind: the calculation, and our rules for which values count, were refined after results on those cases had been seen, though nothing was fitted to them. It usually binds a localised hole less deeply than the study in r²SCAN does."}, "values": {"host_band_gap_eV": 6.46, "stable_charges": [0, -2], "further_charges_may_be_stable": true, "transition_levels": [{"charges": "0/-2", "above_valence_band_eV": 0.97, "below_conduction_band_eV": 5.49}]}}, "DD-RSH-CAM": {"method": {"name": "DD-RSH-CAM supercell at one k-point, with the atoms relaxed from where r²SCAN left them after a search in PBEsol, and corrected for its size, with r²SCAN's changes of energy in a larger supercell of 252 atoms", "program": "Our DFT code, after the semilocal runs in VASP 6.6.1, with our own scripts for the search, the relaxations and the size correction", "known_error": "As it's run here, against 16 measured levels of s and p elements on a site (13 in Si or Ge), this method was 0.10 eV off on average, or 10% of the gap (42% at worst), and mostly too high, where guessing mid-gap is 31% off. That passed our mark. It gave no value for 2 more. The tests of the method as it's run here weren't blind: the calculation, and our rules for which values count, were refined after results on those cases had been seen, though nothing was fitted to them. Localised holes have come out over 1 eV too deep, which for Li in MgO is over 150% of the measured depth."}, "values": {"host_band_gap_eV": 8.0, "stable_charges": [0, -1, -2], "further_charges_may_be_stable": true, "transition_levels": [{"charges": "0/-1", "above_valence_band_eV": 1.96, "below_conduction_band_eV": 6.03}, {"charges": "-1/-2", "above_valence_band_eV": 1.97, "below_conduction_band_eV": 6.02}], "capture_of_a_carrier": {"charge_before": -1, "captures": "electron", "zero_phonon_line_eV": 6.02, "relaxation_energy_eV": 1.5, "mean_phonon_energy_meV": 81, "huang_rhys_factor": 18.4, "classical_barrier_to_nonradiative_capture_eV": 3.43, "emission_peak_if_radiative_eV": 4.53, "emission_width_at_300_K_eV": 0.86}}}}, "formation_energy_from_the_elements_in_mid_gap": {"about": "The guest comes from its element at 0 K, and any atom that it replaces returns to its own, so no compound limits their chemical potentials. The Fermi level is in the middle of HSE06's gap, and each method has its own lowest charge there. The elements have r²SCAN's structures and magnetic orders in each method, but for weak moments and moves worth under 0.05 eV, and any change that r²SCAN found in a larger supercell is added in each. Unless it's noted otherwise, the r²SCAN and rev-vdW-DF2 values are VASP's, shifted by our DFT code's difference from it on single points in r²SCAN. The HSE06 value comes from the same code and supercells as its levels, with no dispersion forces. The rev-vdW-DF2 value comes from single points in VASP on r²SCAN's structures and spins, at each charge within 0.5 eV of the lowest in r²SCAN. HSE06's and rev-vdW-DF2's formation energies haven't been checked against measurements. HSE06's value rests on elemental Zr, and a hybrid is poorly suited to a metal with partly filled d bands.", "r²SCAN": {"program": "VASP, shifted towards our DFT code", "charge": -2, "energy_eV": 3.58}, "HSE06": {"program": "our DFT code", "charge": -2, "energy_eV": 3.66, "by_charge_with_fermi_level_at_valence_band_top_eV": {"0": 8.19, "−2": 10.12}}, "rev-vdW-DF2": {"program": "VASP, shifted towards our DFT code", "charge": -2, "energy_eV": 3.26}, "agreement": {"on_the_sign": "they agree", "spread_eV": 0.4, "spread_as_percent_of_the_mean_size": 11}}, "explaining_quantities": {"about": "These are for the first supercell, and the charges that came out stable, except those whose energy is only an estimate. Each functional relaxes from the last one's structure, and stops once it's predicted to gain under 8 meV more (16 in r²SCAN, after its first step), so distances may be a few hundredths of an Å off its own minimum, or still the last one's. One k-point can split bonds that should be equal, by as much as 6% for a soft centre in a narrow gap, and so a splitting of that size doesn't show a real distortion. A guest's move off its site may be false too. Orbitals are Kohn–Sham ones at the supercell's one k-point, which misses the band edges, and count from that functional's own valence-band top with no correction for the cell's charge, so they aren't transition levels. The nearest atoms needn't all be bonded.", "host_band_edges_on_r²SCAN's_structure_with_the_mean_potentials_aligned": {"r²SCAN": {"valence_band_top_eV": 0.0, "conduction_band_bottom_eV": 5.23}, "HSE06": {"valence_band_top_eV": -0.82, "conduction_band_bottom_eV": 5.63}}, "host_static_permittivity_in_r²SCAN_principal_values": [11.9, 12.6, 12.6], "r²SCAN": {"moments_and_shares": "within VASP's atomic spheres", "nearest_atoms_of_the_replaced_atom_Å": {"O": [2.13, 2.13, 2.13, 2.13, 2.28, 2.28, 2.28, 2.28]}, "by_charge": {"0": {"nearest_atoms_Å": {"O": [2.19, 2.26, 2.29, 2.3, 2.39, 2.47, 2.5]}, "guest_off_its_site_Å": 0.2, "largest_move_of_a_host_atom_Å": 0.87, "the_cell's_moment_μB": 0, "highest_filled_orbital": {"eV": 0.05, "percent_on_the_guest": 0}, "lowest_empty_orbital": {"eV": 3.08, "percent_on_the_guest": 0}}, "-1": {"nearest_atoms_Å": {"O": [2.19, 2.24, 2.24, 2.3, 2.38, 2.43, 2.43, 2.46]}, "guest_off_its_site_Å": 0.08, "largest_move_of_a_host_atom_Å": 0.16, "percent_of_the_trapped_carrier_on_the_guest": 0}, "-2": {"nearest_atoms_Å": {"O": [2.24, 2.24, 2.24, 2.25, 2.43, 2.44, 2.44, 2.44]}, "guest_off_its_site_Å": 0.0, "largest_move_of_a_host_atom_Å": 0.16, "the_cell's_moment_μB": 0, "highest_filled_orbital": {"eV": 0.08, "percent_on_the_guest": 0}, "lowest_empty_orbital": {"eV": 5.24, "percent_on_the_guest": 0}}}}, "HSE06": {"moments_and_shares": "Hirshfeld's and Voronoi's, in our DFT code", "nearest_atoms_of_the_replaced_atom_Å": {"O": [2.14, 2.14, 2.14, 2.14, 2.27, 2.27, 2.27, 2.27]}, "by_charge": {"0": {"nearest_atoms_Å": {"O": [2.19, 2.25, 2.29, 2.3, 2.4, 2.48, 2.5]}, "guest_off_its_site_Å": 0.21, "largest_move_of_a_host_atom_Å": 0.92, "the_cell's_moment_μB": 0, "highest_filled_orbital": {"eV": 0.04, "percent_on_the_guest": 0}, "lowest_empty_orbital": {"eV": 5.36, "percent_on_the_guest": 0}}, "-2": {"nearest_atoms_Å": {"O": [2.25, 2.25, 2.25, 2.25, 2.44, 2.44, 2.44, 2.44]}, "guest_off_its_site_Å": 0.0, "largest_move_of_a_host_atom_Å": 0.17, "the_cell's_moment_μB": 0, "highest_filled_orbital": {"eV": 0.08, "percent_on_the_guest": 0}, "lowest_empty_orbital": {"eV": 6.45, "percent_on_the_guest": 0}}}}, "DD-RSH-CAM": {"moments_and_shares": "Hirshfeld's and Voronoi's, in our DFT code", "nearest_atoms_of_the_replaced_atom_Å": {"O": [2.14, 2.14, 2.14, 2.14, 2.27, 2.27, 2.27, 2.27]}, "by_charge": {"0": {"nearest_atoms_Å": {"O": [2.18, 2.21, 2.25, 2.28, 2.32, 2.4, 2.5, 2.5]}, "guest_off_its_site_Å": 0.21, "largest_move_of_a_host_atom_Å": 0.95, "the_cell's_moment_μB": 0, "highest_filled_orbital": {"eV": 0.05, "percent_on_the_guest": 0}, "lowest_empty_orbital": {"eV": 7.33, "percent_on_the_guest": 0}}, "-1": {"nearest_atoms_Å": {"O": [2.19, 2.26, 2.26, 2.33, 2.37, 2.44, 2.44, 2.47]}, "guest_off_its_site_Å": 0.1, "largest_move_of_a_host_atom_Å": 0.19, "the_cell's_moment_μB": 1, "moment_on_the_guest_μB": 0.01, "highest_filled_orbital": {"eV": 0.08, "percent_on_the_guest": 1}, "lowest_empty_orbital": {"eV": 3.57, "percent_on_the_guest": 1}}, "-2": {"nearest_atoms_Å": {"O": [2.27, 2.27, 2.27, 2.27, 2.44, 2.44, 2.44, 2.44]}, "guest_off_its_site_Å": 0.0, "largest_move_of_a_host_atom_Å": 0.18, "the_cell's_moment_μB": 0, "highest_filled_orbital": {"eV": 0.08, "percent_on_the_guest": 0}, "lowest_empty_orbital": {"eV": 7.96, "percent_on_the_guest": 0}}}}}, "structure": {"host": {"relaxed_in": "r²SCAN", "relaxed_by": "our DFT code", "origin_choice": 2, "cell": {"a": 6.623, "c": 5.988}, "sites": [["Zr", "4a", 0, 0.75, 0.125], ["Si", "4b", 0, 0.25, 0.375], ["O", "16h", 0, 0.066, 0.1958]], "starting_structure": "a measured one from the Crystallography Open Database"}, "defect_in_r²SCAN": {"supercell_vectors_Å": [[6.623, -6.623, 5.988], [6.623, 6.623, 5.988], [-6.623, -6.623, 5.988]], "the_16_nearest_atoms_from_the_guest_by_charge_Å": {"0": [["O", -2.12, 0.15, -0.48], ["O", 0.21, -2.16, 0.31], ["O", 1.87, 0.56, -1.13], ["O", 0.14, 2.27, 0.25], ["O", -1.13, 0.08, 2.0], ["O", 1.45, 0.07, 1.91], ["O", 0.12, -1.27, -2.11], ["O", 0.84, 1.16, -2.05], ["Si", 0.18, 0.07, 2.92], ["Si", 0.29, -0.09, -3.14], ["Zr", -3.14, 0.11, 1.42], ["Si", 0.17, -3.29, 1.43], ["Zr", 0.15, -3.26, -1.55], ["Si", -3.26, 0.1, -1.58], ["Si", 0.15, 3.4, 1.4], ["Zr", 0.19, 3.46, -1.54]], "-1": [["O", 0.0, -2.15, 0.4], ["O", 2.2, 0.1, -0.38], ["O", -2.2, 0.1, -0.38], ["O", 0.0, 2.24, 0.5], ["O", 0.0, -1.2, -2.06], ["O", 1.29, 0.08, 2.06], ["O", -1.29, 0.08, 2.06], ["O", 0.0, 1.38, -2.03], ["Si", 0.0, 0.09, -3.0], ["Si", 0.0, 0.08, 3.02], ["Zr", 0.0, -3.19, -1.48], ["Zr", 3.28, 0.08, 1.49], ["Zr", -3.28, 0.08, 1.49], ["Si", 0.0, -3.29, 1.51], ["Si", 3.35, 0.08, -1.49], ["Si", -3.35, 0.08, -1.49]], "-2": [["O", 2.21, 0.0, -0.39], ["O", 0.0, -2.21, 0.4], ["O", -2.21, 0.0, -0.39], ["O", 0.0, 2.21, 0.39], ["O", 0.0, -1.29, -2.07], ["O", 0.0, 1.29, -2.07], ["O", 1.29, 0.0, 2.07], ["O", -1.29, 0.0, 2.07], ["Si", 0.0, 0.0, -3.02], ["Si", 0.0, 0.0, 3.02], ["Zr", 0.0, -3.27, -1.48], ["Zr", 3.27, 0.0, 1.48], ["Zr", -3.27, 0.0, 1.48], ["Zr", 0.0, 3.27, -1.48], ["Si", 3.36, 0.0, -1.5], ["Si", -3.36, 0.0, -1.5]]}}}, "notes": {"on all the methods": ["Charges from 0 to −2 were calculated, in a supercell of 96 atoms whose images lie 11.1 Å apart. There, at one mean-value k-point, away from Γ, VASP relaxed 28 defect structures with PBEsol, and then, with r²SCAN, the best at each charge that the defect held. A relaxation stops, often at its first step in the second functional, once it is predicted to gain under 4 meV more in the first or 8 meV in the second (16 after its first step), and that gain is counted. One that runs out of steps may have up to 50 meV left. The size correction (after Kumagai and Oba) uses a static permittivity of 11.9 to 12.6 by axis. Of the structures in PBEsol, 16 began from random distortions, at charges of 0 and −2, and twelve of these came to no usable end. Where PBEsol left other forms near the best there, the lowest few were relaxed in r²SCAN too. That stage found no clearly lower state that is counted.", "No run was made at a positive charge, since the search stops where PBEsol shows no level of the defect's own for more holes, so such a state isn't ruled out.", "This Ca has no valence electron left to give once the defect's charge is −2, so at 0 the further holes are on the host's atoms.", "Only the nearest neighbours are listed, so longer bonds may be left out.", "Every value leaves out spin–orbit coupling, which in r²SCAN hardly changes the host's gap.", "The host was relaxed with its symmetry kept. On a coarser k-mesh that both codes took, VASP's gap with the supercell's PAW files differs from our DFT code's in HSE06 by +0.007 eV (+0.1%), and in DD-RSH-CAM by +0.024 eV (+0.3%).", "DD-RSH-CAM's share of exact exchange comes from the electronic permittivity in r²SCAN, and wasn't made self-consistent. Fitted to the screening in the random-phase approximation on r²SCAN's bands, its inverse range is 1.47 Å⁻¹.", "The search can still miss a lower structure. In 91 settled defects of a random sample, twelve further random starting structures at each charge that they held lowered the least energy at some Fermi level by over 0.1 eV in 11, in r²SCAN's first supercell. The median of those falls was 0.4 eV (17% of the gap), and the largest 1.9 eV. Counting unstable charges too, 27 of 424 states fell by over 0.1 eV. This record's values include no such further random structures.", "To scale any error here, 0.1 eV is 1.6% of this crystal's gap in HSE06. The tests and other runs of ours that the methods' notes cite mostly used earlier builds of the programs."], "on r²SCAN": ["Aligned by the mean electrostatic potential, HSE06's valence-band top lies 0.82 eV below r²SCAN's, and its conduction-band bottom 0.40 eV above r²SCAN's, whose gap is 5.23 eV with the supercell's settings. Unless it is said below, a deep level stays put while those edges move, so its depth changes by that edge's shift.", "With r²SCAN, VASP also relaxed the states that are stable or nearly so in a larger supercell, of 252 atoms whose images lie 14.5 Å apart, and corrected them likewise. That changed their energies by 0.00 eV at 0, +0.01 eV at −1 with the hole trapped and +0.05 eV at −2. The results include those changes, while the structures and the relaxation that follows a capture are the first cell's. Any other charge takes the change of the nearest one that was repeated without a trapped carrier. Counting from the valence-band top, the first cell alone gave (0/−1) unsettled at 0.34 eV; (−1/−2) at 1.31 eV.", "The level (0/−1) isn't settled, since if the localised hole comes out too deep, it comes out too near the valence band. The crossing (0/−2) doesn't depend on that, and lies 0.85 eV above the valence-band top. At the level (−1/−2) the hole is localised on a single O (one with 1 Ca, 1 Si and 1 Zr neighbours). Its energy is taken from the orbital that it empties, in the distorted cell with that orbital filled, since r²SCAN would spread it out, and moves with the valence-band top from r²SCAN to HSE06.", "At a charge of −2, it has 8 O at 2.24 to 2.44 Å, where Zr had 8 O at 2.14 to 2.27 Å. At a charge of −1 the defect has the localised hole. 78% of its orbital is on one O. The O's bond to Si, of 1.59 Å, lengthens by 0.08 Å, its bond to Zr, of 2.15 Å, lengthens by 0.21 Å, and its bond to Ca, of 2.25 Å, lengthens by 0.05 Å.", "At a charge of −1 the defect can capture an electron from the conduction-band bottom, which frees 5.10 eV. The atoms then move, by 1.6 amu^½ Å in mass-weighted distance, and give 1.12 eV to phonons, so the emission peaks at 3.98 eV. Of that relaxation, 0.34 eV is the correction for the cell's size, mostly for the ions' polarisation beyond it. The motion and its forces are only those within the cell. By the forces that set off that motion, the phonons' mean energy is 79 meV, and so the Huang–Rhys factor is 14. That makes the band 0.70 eV wide at half its height in the cold, and 0.74 eV at 300 K. The two states' parabolas cross 3.5 eV up, which is the classical barrier to capture without light. Any error in HSE06's gap passes into these energies. Stiff modes rule the phonons' mean energy, so the Huang–Rhys factor is a lower bound. The electron is taken from its band's edge, though by this method it first traps itself in this crystal, by 0.57 eV, which would lower the zero-phonon line by as much. In our tests of an earlier version of this method in GaN, emission peaks were 0.15 to 0.9 eV too low, or 4 to 26% of its gap.", "By this method a hole also traps itself in the perfect crystal, by 0.32 eV, so no more than the rest of its depth binds it to the defect.", "These numbers aren't settled, and are only for information. Counted from the valence-band top, the runs put the level (0/−1) at 0.35 eV.", "O₂ is taken as no richer than at 1000 K and 1 bar, and all else is at 0 K. With the Fermi level less than 2.98 eV below the conduction-band bottom its energy is below zero, so it would form until it had pushed the Fermi level back.", "The charge −1 may not be stable, since its hole moves with a band edge that may lie far beyond HSE06's. HSE06 often makes so wide a gap too narrow, by a few tenths of an eV or, in the widest, by over 2 eV, so levels may lie further from one edge or both than is given, and one just inside the true gap may be missed. The edges' error also passes into the formation energies of charged states, and of those with a shallow or localised carrier.", "The chemical potentials rest on energies at 0 K in r²SCAN, by our DFT code, of the elements, the host and any competing phases, each relaxed within its symmetry and searched for lower magnetic states in small cells. Those phases were picked from lists of known and predicted crystals by earlier calculations and learned potentials' estimates, so one may have been missed. Unmeasured cells that seem to be only the host with a little of the guest weren't counted.", "The formation energy depends only on the difference between the two chemical potentials, and other pairs may give the same.", "Between the charges 0 and −2 this Ca's Bader charge changes by only 0.01 e, so the carriers that make that difference probably lie mostly on the host's atoms."], "on HSE06": ["Our DFT code then relaxed the perfect cell and three of the defect's structures in HSE06, on the same lattice. The perfect cell's atoms moved by up to 0.01 Å, which gained 0.01 eV, and the defect's structures were given the same moves beforehand. The valence-band top and the gap of 6.46 eV are HSE06's by our DFT code for the crystal's own cell, whose atoms were relaxed likewise, but on a k-mesh and with its symmetry kept. That widened the gap by 0.01 eV.", "At each structure's end our DFT code searched for a lower electronic state, with the net spin free. The atoms were held in that search, so it can miss a state that is lower only once they have moved. For the states that count it found none more than 0.03 eV lower.", "With r²SCAN, VASP also relaxed the states that are stable or nearly so in a larger supercell, of 252 atoms whose images lie 14.5 Å apart, and corrected them likewise. That changed their energies by 0.00 eV at 0, +0.01 eV at −1 and +0.05 eV at −2. HSE06 wasn't run in that cell, and its energies at those charges are given the same changes. Any other charge takes the change of the nearest one that was repeated without a trapped carrier. Where its own hole is spread and not trapped, that state takes the change of the one without it.", "As the Fermi level rises through the gap, the defect's charge goes from 0 to −2. (0/−2) lies 0.97 eV above the valence-band top and 5.49 eV below the conduction-band bottom. It takes more than one electron at once (negative U), and there the charge −1 lies 0.17 eV higher. No positive state was found to be stable in the gap.", "Counting from the valence-band top, the study from r²SCAN's energies, in HSE06's gap of 6.45 eV on r²SCAN's structure, has (0/−1) unsettled at 0.35 eV; (−1/−2) at 1.35 eV. That study's energy at a charge of −1 isn't plain r²SCAN's, whose self-interaction tends to spread a carrier. The trapped hole's energy is taken from its orbital, as calculated in the same structure without that carrier.", "At a charge of −2, it has 8 O at 2.25 to 2.44 Å, where Zr had 8 O at 2.14 to 2.27 Å.", "The defect's own relaxation in HSE06 gained 0.05 eV at 0, 0.01 eV at −1 and 0.00 eV at −2. With self-interaction taken out, the study in r²SCAN traps a hole 1.35 eV from the valence-band top, at a charge of −1. Methods can differ by half an eV or more on such a carrier, even on one structure.", "The following capture's numbers are only for information, and aren't settled, since one of its two states isn't counted as stable. At a charge of 0 the defect can capture an electron from the conduction-band bottom, which frees 5.32 eV. The atoms then move, by 6.1 amu^½ Å in mass-weighted distance, and give 4.69 eV to phonons, so the emission peaks at 0.64 eV. Of that relaxation, 0.33 eV is the correction for the cell's size, mostly for the ions' polarisation beyond it. The motion and its forces are only those within the cell. By the forces that set off that motion, the phonons' mean energy is 76 meV, and so the Huang–Rhys factor is 61. That makes the band 1.41 eV wide at half its height in the cold, and 1.48 eV at 300 K. The two states' parabolas cross 0.02 eV up, which is the classical barrier to capture without light. Any error in HSE06's gap passes into these energies. This capture is at the level (0/−1), 1.13 eV above the valence-band top and 5.32 eV below the conduction-band bottom. That isn't among the levels above, since the state at a charge of −1 misses being stable by 0.17 eV where it comes nearest. In that state, with one unpaired electron and 73% of the atoms' spin on one O, it has 8 O at 2.18 to 2.46 Å, where Zr had 8 O at 2.14 to 2.27 Å.", "HSE06 often makes so wide a gap too narrow, by a few tenths of an eV or, in the widest, by over 2 eV, so levels may lie further from one edge or both than is given, and one just inside the true gap may be missed."], "on DD-RSH-CAM": ["Our DFT code then relaxed the perfect cell and three of the defect's structures in DD-RSH-CAM, on the same lattice. The perfect cell's atoms moved by up to 0.01 Å, which gained 0.12 eV, and the defect's structures were given the same moves beforehand. The valence-band top and the gap of 8.00 eV are DD-RSH-CAM's by our DFT code for the crystal's own cell, whose atoms were relaxed likewise, but on a k-mesh and with its symmetry kept. That narrowed the gap by 0.01 eV. DD-RSH-CAM's share of exact exchange falls from 100% at short range to 26% at long range, which is the inverse of the crystal's electronic permittivity, and is half way between at 0.3 Å. Where a band edge is made of d levels whose shell isn't full, DD-RSH-CAM's gap can be far too wide: by 1 to 3 eV in the monoxides from MnO to NiO (Liu et al., 2020, J. Phys.: Condens. Matter 32, 015502). In our tests it is 0.7 eV too wide in TiO₂, whose shell is empty, and in LiCoO₂, whose cobalt has no moment, it is 6.5 eV where HSE06 gives 4.2.", "At each structure's end our DFT code searched for a lower electronic state, with the net spin free. The atoms were held in that search, so it can miss a state that is lower only once they have moved. For the states that count it found none more than 0.03 eV lower.", "With r²SCAN, VASP also relaxed the states that are stable or nearly so in a larger supercell, of 252 atoms whose images lie 14.5 Å apart, and corrected them likewise. That changed their energies by 0.00 eV at 0, +0.01 eV at −1 and +0.05 eV at −2. DD-RSH-CAM wasn't run in that cell, and its energies at those charges are given the same changes. Any other charge takes the change of the nearest one that was repeated without a trapped carrier. Where its own hole is spread and not trapped, that state takes the change of the one without it.", "As the Fermi level rises through the gap, the defect's charge goes from 0 to −1, then −2. (0/−1) lies 1.96 eV above the valence-band top and 6.03 eV below the conduction-band bottom. (−1/−2) lies 1.97 eV above the valence-band top and 6.02 eV below the conduction-band bottom. No positive state was found to be stable in the gap.", "Counting from the valence-band top, the study from r²SCAN's energies, in HSE06's gap of 6.4 eV, has (0/−1) unsettled at 0.35 eV; (−1/−2) at 1.35 eV. That puts (−1/−2) 5.10 eV below HSE06's conduction-band bottom. That study's energy at a charge of −1 isn't plain r²SCAN's, whose self-interaction tends to spread a carrier. The trapped hole's energy is taken from its orbital, as calculated in the same structure without that carrier.", "At a charge of −2, it has 8 O at 2.27 to 2.44 Å, where Zr had 8 O at 2.15 to 2.26 Å. At a charge of −1, with one unpaired electron and 84% of the atoms' spin on one O, it has 8 O at 2.19 to 2.47 Å, where Zr had 8 O at 2.15 to 2.26 Å. At a charge of 0, it has 8 O at 2.18 to 2.50 Å, where Zr had 8 O at 2.15 to 2.26 Å, and one O atom has moved 0.9 Å off its site, and two O have formed a bond of 1.43 Å.", "The defect's own relaxation in DD-RSH-CAM gained 0.15 eV at 0, 0.05 eV at −1 and 0.02 eV at −2. With self-interaction taken out, the study in r²SCAN traps a hole 1.35 eV from the valence-band top, at a charge of −1. Methods can differ by half an eV or more on such a carrier, even on one structure.", "At a charge of −1 the defect can capture an electron from the conduction-band bottom, which frees 6.02 eV. The atoms then move, by 1.9 amu^½ Å in mass-weighted distance, and give 1.50 eV to phonons, so the emission peaks at 4.53 eV. Of that relaxation, 0.37 eV is the correction for the cell's size, mostly for the ions' polarisation beyond it. The motion and its forces are only those within the cell. By the forces that set off that motion, the phonons' mean energy is 81 meV, and so the Huang–Rhys factor is 18. That makes the band 0.82 eV wide at half its height in the cold, and 0.86 eV at 300 K. The two states' parabolas cross 3.4 eV up, which is the classical barrier to capture without light. Any error in DD-RSH-CAM's gap passes into these energies. Stiff modes rule the phonons' mean energy, so the Huang–Rhys factor is a lower bound. This hybrid's light, as it's calculated here, wasn't checked against measurement.", "The charge −1 is stable by only 0.01 eV, which is within this method's error, so it may not be stable at all.", "The search can miss holes that are trapped on separate anions, and the hybrid was given a further start for them only where its notes say so, on one choice of atoms. So a state with several holes may lie lower than any here, by some tenths of an eV or more, which would move or add levels on the valence band's side."]}, "run_times": ["HSE06 single point, with a search for lower states, in our DFT code, 2 runs (96 atoms): 385 to 667 s each on 8 vCPUs (AMD EPYC).", "HSE06 relaxation, with a search for lower states, in our DFT code, 5 runs (96 atoms): 219 to 1,226 s each on 8 vCPUs (AMD EPYC, Intel Xeon).", "HSE06 band edges of the host in our DFT code (12 atoms): 14 s on 16 vCPUs (AMD EPYC).", "HSE06 relaxation of the host's own cell in our DFT code (12 atoms): 37 s on 8 vCPUs (Intel Xeon).", "HSE06 band edges of the host in our DFT code (12 atoms): 145 s on 8 vCPUs (Intel Xeon).", "DD-RSH-CAM single point, with a search for lower states, in our DFT code, 2 runs (96 atoms): 276 to 680 s each on 8 vCPUs (AMD EPYC).", "DD-RSH-CAM relaxation, with a search for lower states, in our DFT code, 4 runs (96 atoms): 500 to 5,546 s each on 8 vCPUs (AMD EPYC, Intel Xeon).", "DD-RSH-CAM band edges of the host in our DFT code (12 atoms): 18 s on 16 vCPUs (AMD EPYC).", "DD-RSH-CAM relaxation of the host's own cell in our DFT code (12 atoms): 68 s on 8 vCPUs (AMD EPYC).", "DD-RSH-CAM band edges of the host in our DFT code (12 atoms): 216 s on 8 vCPUs (Intel Xeon).", "HSE06 single point of a reference in our DFT code, 2 runs (1 to 2 atoms): 13 to 41 s each on 8 vCPUs (AMD EPYC).", "r²SCAN single point, with a search for lower states, in our DFT code, 4 runs (96 atoms): 43 to 108 s each on 8 vCPUs (AMD EPYC, Intel Xeon).", "r²SCAN single point of a reference in our DFT code, 2 runs (1 to 2 atoms): 3 to 8 s each on 8 vCPUs (AMD EPYC)."]}